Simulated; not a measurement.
{"formula": "Ti5Au", "space_group": "Cmmm", "property": "relaxed structure and formation energy", "method": {"name": "r²SCAN", "program": "our DFT code", "known_error": "On alloys and other crystals with few anions or none in our tests, it missed measured formation enthalpies by 0.05 eV per atom and volumes by 1.5% on average. Its competing phases and elements may have used any of our builds. Put on one zero, their energies agreed within 0.13 meV per atom in nine of ten, but about one magnetic run in fifty ended in another state."}, "notes": ["A learned potential took the relaxation's first steps, and DFT finished it. No distortion of lower symmetry was looked for, except any that an order of spins or orbitals brings, so the crystal may be unstable against one.", "The values with spin–orbit coupling rest on a further run, with no atom moved and the spins started along c. All the others leave it out. In our tests on six compounds, our DFT code and VASP differed by 0.01 eV per atom on average in the coupling's effect on the formation energy.", "The hull is built from a list of measured and predicted phases of these elements, in the same method. Most of those were relaxed by a learned potential and then loosely by DFT, which in a few left the potential's cell as it was.", "In our tests the cohesive energies of 22 transition metals missed by 0.4 eV per atom on average, and a compound carries its elements' errors in proportion.", "The states at the Fermi level are averaged over about 0.1 eV.", "A label such as Ti1 counts that element's sites, in the structure's order.", "The formation energy is relative to ω-Ti (lower in r²SCAN than its usual form) and fcc Au.", "Our list of phases has no other structure of this formula, so none was compared.", "r²SCAN can give a metal moments that are too large, or that the real one lacks, and can choose the wrong order."], "values": {"formation_energy_eV_per_atom": -0.189, "energy_above_hull_meV_per_atom": 69, "cohesive_energy_eV_per_atom": 4.66, "band_gap_eV": 0.0, "states_at_fermi_level_per_eV_per_atom": 0.59, "unenhanced_sommerfeld_coefficient_mJ_per_K2_per_mol_of_atoms": 1.39, "density_g_per_cm3": 7.06, "volume_Å3_per_atom": 17.12, "magnetic_order": "antiferromagnetic", "kind_of_order_is_decided_in_this_method": true, "net_moment_μB_per_formula_unit": 0.0, "formation_energy_with_spin_orbit_eV_per_atom": -0.209, "band_gap_with_spin_orbit_eV": 0.0, "states_at_fermi_level_with_spin_orbit_per_eV_per_atom": 0.61, "dimensions_of_bonding": 3, "is_polar": false, "nearest_neighbours_Å": {"Ti–Ti": 2.76, "Ti–Au": 2.88}, "neighbours": {"Ti1": "8 Ti (4 at 2.87 and 4 at 2.94 Å) and 4 Au at 2.94 Å [cuboctahedron]", "Ti2": "10 Ti (2 at 2.76, 2 at 2.81 and 6 at 2.94 Å) and 2 Au at 2.93 Å [cuboctahedron]", "Ti3": "10 Ti (2 at 2.81, 4 at 2.87 and 4 at 2.94 Å) and 2 Au at 2.88 Å [cuboctahedron]", "Au": "12 Ti (4 at 2.88, 4 at 2.93 and 4 at 2.94 Å) [cuboctahedron]"}, "lowest_mixture_of_other_formulas": [{"formula": "Ti3Au", "space_group": "Pm-3n", "share_of_atoms": 0.667, "formation_energy_eV_per_atom": -0.387, "structure_is_from": "the Materials Project"}, {"formula": "Ti", "share_of_atoms": 0.333}], "energy_above_that_mixture_meV_per_atom": 69}, "structure": {"cell": {"a": 4.164, "b": 11.919, "c": 4.138}, "sites": [["Ti", "2a", 0, 0, 0], ["Ti", "4i", 0, 0.3263, 0], ["Ti", "4j", 0, 0.1669, 0.5], ["Au", "2c", 0.5, 0, 0.5]], "relaxed_in": "r²SCAN", "before_relaxation": {"source": "a calculated one from the Alexandria database", "space_group": "Cmmm", "cell": {"a": 4.102, "b": 12.321, "c": 4.063}, "sites": [["Ti", "2a", 0, 0, 0], ["Ti", "4i", 0, 0.3282, 0], ["Ti", "4j", 0, 0.1682, 0.5], ["Au", "2c", 0.5, 0, 0.5]]}}, "run_times": {"relaxation_and_ground_state": ["The learned potential PET-MAD, first guess at the structure, which DFT may not use (6 atoms): 18 s on 4 vCPUs (AMD EPYC).", "Our DFT code, r²SCAN single point, 8 runs: from 5 s (6 atoms, 120 k-points, spin-polarised) to 80 s (12 atoms, 420 k-points, spin-polarised) on 4 vCPUs, summing to 3.5 min.", "Our DFT code, r²SCAN single point, 2 runs (12 atoms, 144 k-points, spin-polarised, light settings): 6 s each on 16 vCPUs (AMD EPYC).", "Our DFT code, r²SCAN relaxation, 2 runs (6 atoms, 400 k-points, spin-polarised): 15 s (2 steps) and 30 s (8 steps) on 4 vCPUs.", "Our DFT code, r²SCAN relaxation (12 atoms, 200 k-points, spin-polarised, 5 steps): 29 s on 16 vCPUs (AMD EPYC).", "Our DFT code, r²SCAN single point with band energies (12 atoms, 420 k-points, bands at 324 k-points, spin-polarised): 3.2 min on 4 vCPUs (Intel Xeon).", "Our DFT code, r²SCAN single point with density of states (12 atoms, 96 k-points, 768-point k-mesh for the density of states, spin-polarised): 95 s on 4 vCPUs (Intel Xeon 6975P-C).", "Our DFT code, r²SCAN+SOC single point with density of states (12 atoms, 96 k-points, 768-point k-mesh for the density of states): 7 s on one H100 GPU.", "Together these used 48 vCPU-minutes and 7 s of an H100."]}}